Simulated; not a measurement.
{"formula": "Tl2Pb(SeO4)2", "space_group": "R-3m", "property": "relaxed structure and formation energy", "method": {"name": "r²SCAN+rVV10", "program": "dft", "known_error": "On layered crystals in our tests, it missed measured formation enthalpies by 0.08 eV per atom and volumes by 1.9% on average. Its competing phases and elements may have used one too. Put on one zero, their energies agreed within 0.13 meV per atom in nine of ten, but about one magnetic run in fifty ended in another state."}, "notes": ["The values with spin–orbit coupling rest on a further run, with no atom moved. All the others leave it out. In our tests on four compounds of Pb, formation energies lay 0.12 eV per atom below measured enthalpies on average without the coupling, and 0.03 below with it.", "The hull is built from a list of measured and predicted phases of these elements, in the same method. Most of those were relaxed by a learned potential and then loosely by DFT, which in a few left the potential's cell as it was.", "Without spin–orbit coupling, which lowers free atoms of Tl, Pb, Bi and Po, the cohesive energy is too high.", "A label such as O1 counts that element's sites, in the structure's order.", "The formation energy is relative to hcp Tl, fcc Pb, trigonal Se and O₂ molecules.", "Our list of phases has no other structure of this formula, so none was compared.", "The gap in r²SCAN+rVV10 is typically 20 to 30% too narrow, by our tests.", "With spin–orbit coupling a gap in r²SCAN+rVV10 is usually too narrow, so it needn't be nearer the real one than the gap without."], "caution": "Some of these results are doubtful; see the notes after them.", "values": {"formation_energy_eV_per_atom": -1.022, "energy_above_hull_meV_per_atom": 0, "cohesive_energy_eV_per_atom": 3.79, "band_gap_eV": 3.93, "gap_is_direct": false, "least_direct_gap_eV": 4.22, "density_g_per_cm3": 7.21, "volume_Å3_per_atom": 15.99, "magnetic_order": "none", "formation_energy_with_spin_orbit_eV_per_atom": -0.962, "band_gap_with_spin_orbit_eV": 3.7, "least_direct_gap_with_spin_orbit_eV": 3.98, "dimensions_of_bonding": 3, "is_polar": false, "nearest_neighbours_Å": {"Se–O": 1.64, "Pb–O": 2.62, "Tl–O": 2.67}, "neighbours": {"Tl": "10 O (1 at 2.67, 3 at 3.01 and 6 at 3.03 Å)", "Pb": "6 O at 2.62 Å", "Se": "4 O (1 at 1.64 and 3 at 1.65 Å) [SeO₄ tetrahedron]", "O1": "1 Se at 1.64 Å and 1 Tl at 2.67 Å (Se–O–Tl 180°)", "O2": "1 Se at 1.65 Å, 1 Pb at 2.62 Å (Se–O–Pb 112°) and 3 Tl (1 at 3.01 and 2 at 3.03 Å)"}, "shortest_distances_of_other_pairs_Å": {"Tl–Tl": 3.62}, "lowest_mixture_of_other_formulas": [{"formula": "Tl2SeO4", "space_group": "P2_12_12_1", "share_of_atoms": 0.538, "formation_energy_eV_per_atom": -0.934, "structure_is_from": "the Materials Project"}, {"formula": "PbSeO4", "space_group": "P2_1/c", "share_of_atoms": 0.462, "formation_energy_eV_per_atom": -1.089, "structure_is_from": "the Materials Project"}], "energy_above_that_mixture_meV_per_atom": -16}, "structure": {"cell": {"a": 5.724, "c": 21.971}, "sites": [["Tl", "6c", 0, 0, 0.2002], ["Pb", "3a", 0, 0, 0], ["Se", "6c", 0, 0, 0.3965], ["O", "6c", 0, 0, 0.3218], ["O", "18h", 0.157, 0.843, 0.5779]], "relaxed_in": "r²SCAN+rVV10", "before_relaxation": {"source": "a calculated one from the Materials Cloud three-dimensional crystals database, as copied in the data set Massive Atomic Diversity", "space_group": "R-3m", "cell": {"a": 5.753, "c": 22.059}, "sites": [["Tl", "6c", 0, 0, 0.2015], ["Pb", "3a", 0, 0, 0], ["Se", "6c", 0, 0, 0.396], ["O", "6c", 0, 0, 0.321], ["O", "18h", 0.1576, 0.8424, 0.5783]]}}, "notes_on_the_results": {"notes": ["A learned potential took the relaxation's first steps, and DFT finished it. Its relaxation looked for no distortion of lower symmetry, except any that an order of spins or orbitals brings. A separate calculation of its harmonic phonons, in the same method, gave an imaginary mode. That may mean that the crystal would distort at 0 K. These values are for the structure as given.", "Through its 10 O, Tl shares faces with 3 Tl and 1 Pb, edges with 3 Pb and 3 Se, and corners with 6 Tl and 4 Se. Through its 6 O, Pb shares faces with 2 Tl, edges with 6 Tl, and corners with 6 Se. Through its 4 O, Se shares edges with 3 Tl, and corners with 4 Tl and 3 Pb.", "The relaxed crystal is itself among the listed phases, one from our own calculations.", "No moments survive from a start with parallel spins.", "The band gap is indirect, from a point near k = (0.21, 0.4, 1) to a point near k = (0, 0, 1). The least direct gap lies at a point near k = (0.33, 0.31, 0.4). Here k is in the reciprocal axes of the conventional cell."]}, "run_times": {"relaxation_and_ground_state": ["r²SCAN+rVV10 single point, 2 runs (13 atoms): 5 s (36 k-points) and 10 s (49 k-points, spin-polarised) on 4 vCPUs (AMD EPYC).", "r²SCAN+rVV10 relaxation (13 atoms, 49 k-points, 8 steps): 16 s on 4 vCPUs (AMD EPYC).", "r²SCAN+rVV10 relaxation (13 atoms, 196 k-points, 2 steps): 6 s on 16 vCPUs (AMD EPYC).", "r²SCAN+rVV10 single point with band energies, 4 runs (13 atoms, 50 k-points): from 6 s (bands at 15 k-points) to 13 s (bands at 50 k-points) on 4 vCPUs (AMD EPYC), summing to 35 s.", "r²SCAN+rVV10+SOC single point with band energies, 2 runs (13 atoms, 36 k-points): 7 s (bands at 10 k-points) and 10 s (with a search for the band edges over many further k-points) on 16 vCPUs (AMD EPYC).", "Together these used 11 vCPU-minutes."]}}